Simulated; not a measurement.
{"formula": "C3H4ON2S", "space_group": "P-1", "property": "spin–orbit splittings at the band edges", "method": {"name": "r²SCAN with spin–orbit coupling", "program": "dft", "known_error": "In our tests on 11 semiconductors with no atom heavier than tellurium, r²SCAN's split-off energies were typically 5% under the measured ones (in Carrier and Wei, arXiv:cond-mat/0403409), while its gaps are usually too narrow, and its spin splittings have had only one test against measurement (Sakano et al., arXiv:1205.3005)."}, "notes": ["The bands, and so the gap, were made self-consistent with spin–orbit coupling, with no atom moved.", "The crystal has an inversion, which with time reversal keeps every level twofold, so no band's spins are split.", "Coordinates of k are in the reciprocal axes of the conventional cell.", "The remaining notes are on the crystal's structure and ground state.", "In a crystal of molecules, the gap in r²SCAN+rVV10 was typically 35 to 45% narrower than by G₀W₀ in our tests."], "values": {"r²SCAN_gap_without_the_coupling_eV": 2.95, "r²SCAN_gap_with_the_coupling_eV": 2.95, "valence_top_at": "zone-boundary point k = (0, 0.5, −0.5)", "conduction_bottom_at": "Γ", "valence_spin_splitting_meV": 0, "valence_spin_splitting_coefficient_α_eV_Å": 0, "conduction_spin_splitting_meV": 0, "conduction_spin_splitting_coefficient_α_eV_Å": 0}, "structure": {"cell": {"a": 3.851, "b": 6.462, "c": 9.109, "alpha": 103.03, "beta": 98.09, "gamma": 93.44}, "sites": [["C", "2i", 0.1046, 0.0287, 0.2926], ["C", "2i", 0.0817, 0.3319, 0.7913], ["C", "2i", 0.276, 0.2071, 0.8933], ["H", "2i", -0.0645, 0.4503, 0.8566], ["H", "2i", 0.2447, 0.8779, 0.8806], ["H", "2i", 0.303, 0.8128, 0.4133], ["H", "2i", 0.2621, 0.4167, 0.7372], ["O", "2i", 0.4936, 0.7264, -0.0039], ["N", "2i", 0.1489, 0.8352, 0.3178], ["N", "2i", 0.1428, -0.0008, 0.8376], ["S", "2i", 0.3042, 0.2637, 0.3921]], "relaxed_in": "r²SCAN+rVV10", "starting_structure": "a measured one from the Crystallography Open Database"}, "ground_state": {"method": "r²SCAN+rVV10", "program": "dft", "energy_above_hull_meV_per_atom": 120, "magnetic_order": "none"}, "notes_on_the_results": {"notes": ["Without the coupling, neither edge is a threefold level that lies clear of the other bands, so no split-off energy is given.", "The remaining notes are on the crystal's structure and ground state.", "Its volume ends 6% smaller than in the measured structure from which it began. The calculation leaves out thermal and zero-point expansion."]}, "run_times": {"this_property": ["r²SCAN single point (22 atoms, 48 k-points): 9 s on 4 vCPUs (AMD EPYC).", "r²SCAN single point (22 atoms, 200 k-points): 9 s on 16 vCPUs (AMD EPYC).", "r²SCAN single point with band energies, 2 runs (22 atoms, 48 k-points): 7 s (bands at 14 k-points) and 8 s (bands at 163 k-points) on 16 vCPUs (AMD EPYC).", "r²SCAN+SOC single point with band energies (22 atoms, 48 k-points, with a search for the band edges over many further k-points): 10 s on 16 vCPUs (AMD EPYC).", "Together these used 9.7 vCPU-minutes."]}}